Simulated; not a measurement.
{"material": "amorphous Hf₀.₉La₀.₁O₁.₉₅ on Si", "family": "amorphous insulators on silicon, germanium and other cubic channels", "design": {"channel": "Si", "host": "Hf", "guest": "La", "share": 0.1, "nitrogen": 0}, "what": "one periodic stack of amorphous Hf₀.₉La₀.₁O₁.₉₅ and Si(001), with two interfaces", "formula": "Hf33La4O88Si88", "method": "A stack is periodic, with two abrupt interfaces on Si(001), and has no native oxide, interlayer, hydrogen or fixed charge. The insulator has just enough extra anions to take the electrons of the faces' cut bonds. The insulator was melted and quenched between the faces by the learned potential PET-MAD, with every mass set to 25 u, under restraints that keep the channel whole, its back bonds free of anions, the anions apart and the film unpolarised. Then r²SCAN relaxed it for up to about eight steps at one k-point, with the channel's inner planes held, and lined up the two sides by the potentials at their atoms. The insulator's edges are medians over 6 cells of the glass alone, which PET-MAD quenched and r²SCAN relaxed. They are from PBE0 with 1/ε∞ of exact exchange, in one snapshot of PET-MAD's zero-point and 300 K vibrations. The channel's edges are HSE06's at r²SCAN's lattice, with the valence edge raised as spin–orbit coupling raises r²SCAN's. The code is our DFT code, but for the channel's lattice and spin–orbit shift and the glass's ε∞, which are VASP's.", "check_against_measurements": {"summary": "This method failed its check, against internal photoemission from one group on 12 channels and photoemission from seven groups on silicon. Between channels, a change in the insulator's conduction edge over the channel's valence edge was 0.68 eV off (root mean square), where 0.5 was allowed and predicting no change gives 0.70. A change of insulator was 0.69 eV off for electrons, against 0.64, and 0.87 for holes, against 0.92. Without silica, both were about twice as far off as predicting no change. Against internal photoemission, the conduction edges of insulators other than silica lay 0.5 eV too low on silicon, on average, and 0.5 eV too high on germanium. Barriers for holes were 0.7 eV too high on average, and Al₂O₃'s and HfO₂'s on silicon 0.9 to 2.3 eV too high. Nine of the alloy channels weren't compared, SiGe among them. The channel's gap, which the barrier for electrons subtracts, is unchecked, as are the density, the permittivity and the bonds.", "properties": {}}, "caveats": ["The potential feels no long-range field, and it sets where the ions near the interface end up, and so the interface's dipole. Melting eight pairs again in r²SCAN moved their mean barriers by up to 0.7 eV, and the standard errors leave that out.", "A stack has a gap if r²SCAN gives it over 0.3 eV at its one k-point. The others are averaged in, and the mean is unsound if they are the majority.", "By our own rule, a cell is partly crystallised if its cations' strongest Bragg peak is over half a perfect crystal's. Glassy ones have 0.15 to 0.4 of it, and some lie between.", "The hybrid's gaps of these glasses can miss those of real films by about 2 eV either way. Silica's is 9.9 eV against a measured 8.9 (Afanas'ev and Stesmans, 2000)."], "against_photoemission": "This very pair wasn't compared. In the check's HfO₂ on Si, the insulator's conduction edge over the channel's valence edge is 0.65 eV below the median of 3 series of measurements (whose values span 0.1 eV), and the barrier for holes is 1.12 eV above the median of 6 series of measurements (whose values span 0.6 eV). In the check's Hf₀.₉Si₀.₁O₂ on Si, the insulator's conduction edge over the channel's valence edge is 0.25 eV below one group's measured value, and the barrier for holes is 0.63 eV above one group's measured value. This design may miss by another amount.", "this_stack": {"electron_barrier_ev": 1.546, "hole_barrier_ev": 3.414, "r2scan_gap_at_one_k_point_ev": 1.192}, "mean_of_all_stacks": {"electron_barrier_ev": 1.667, "hole_barrier_ev": 3.292, "percent_with_a_gap": 100.0}, "partly_crystallised": false, "strongest_bragg_peak_of_the_cations": 0.229, "mean_atom_of_the_channel_faces": {"bonds_to_insulator_anions": 2.062, "bonds_to_insulator_cations": 0.0, "bonds_along_the_face": 0.0, "share_with_under_four_bonds": 0.0}, "largest_force_left_ev_angstrom": 0.08, "quench_ps": 13.8, "structure_from_learned_potential": {"lattice_angstrom": [[10.88, 0.0, 0.0], [0.0, 10.88, 0.0], [0.0, 0.0, 29.917]], "sites_fractional": [["Si", 0.976, 0.9814, 0.4583], ["Si", 0.2736, 0.257, 0.4528], ["Si", 0.9746, 0.4717, 0.4549], ["Si", 0.2695, 0.754, 0.462], ["Si", 0.4797, 0.9721, 0.4533], ["Si", 0.7678, 0.2641, 0.4573], ["Si", 0.4731, 0.4765, 0.4547], ["Si", 0.7666, 0.7728, 0.4563], ["Si", 0.1232, 0.3677, 0.411], ["Si", 0.3753, 0.1156, 0.4079], ["Si", 0.1252, 0.8696, 0.4161], ["Si", 0.372, 0.623, 0.41], ["Si", 0.6254, 0.3732, 0.4122], ["Si", 0.8727, 0.1218, 0.4106], ["Si", 0.6238, 0.8695, 0.4087], ["Si", 0.8718, 0.6229, 0.4119], ["Si", 0.9985, 0.2459, 0.3644], ["Si", 0.2441, 0.9932, 0.3651], ["Si", 0.0011, 0.7479, 0.3666], ["Si", 0.245, 0.4982, 0.3648], ["Si", 0.5019, 0.2478, 0.3647], ["Si", 0.7474, 0.9998, 0.3641], ["Si", 0.4979, 0.7459, 0.3638], ["Si", 0.7468, 0.5002, 0.3651], ["Si", 0.125, 0.125, 0.3182], ["Si", 0.375, 0.375, 0.3182], ["Si", 0.125, 0.625, 0.3182], ["Si", 0.375, 0.875, 0.3182], ["Si", 0.625, 0.125, 0.3182], ["Si", 0.875, 0.375, 0.3182], ["Si", 0.625, 0.625, 0.3182], ["Si", 0.875, 0.875, 0.3182], ["Si", 0.0, 0.0, 0.2727], ["Si", 0.25, 0.25, 0.2727], ["Si", 0.0, 0.5, 0.2727], ["Si", 0.25, 0.75, 0.2727], ["Si", 0.5, 0.0, 0.2727], ["Si", 0.75, 0.25, 0.2727], ["Si", 0.5, 0.5, 0.2727], ["Si", 0.75, 0.75, 0.2727], ["Si", 0.125, 0.375, 0.2273], ["Si", 0.375, 0.125, 0.2273], ["Si", 0.125, 0.875, 0.2273], ["Si", 0.375, 0.625, 0.2273], ["Si", 0.625, 0.375, 0.2273], ["Si", 0.875, 0.125, 0.2273], ["Si", 0.625, 0.875, 0.2273], ["Si", 0.875, 0.625, 0.2273], ["Si", 0.0, 0.25, 0.1818], ["Si", 0.25, 0.0, 0.1818], ["Si", 0.0, 0.75, 0.1818], ["Si", 0.25, 0.5, 0.1818], ["Si", 0.5, 0.25, 0.1818], ["Si", 0.75, 0.0, 0.1818], ["Si", 0.5, 0.75, 0.1818], ["Si", 0.75, 0.5, 0.1818], ["Si", 0.125, 0.125, 0.1364], ["Si", 0.375, 0.375, 0.1364], ["Si", 0.125, 0.625, 0.1364], ["Si", 0.375, 0.875, 0.1364], ["Si", 0.625, 0.125, 0.1364], ["Si", 0.875, 0.375, 0.1364], ["Si", 0.625, 0.625, 0.1364], ["Si", 0.875, 0.875, 0.1364], ["Si", 0.0014, 0.0006, 0.0899], ["Si", 0.2521, 0.2502, 0.0875], ["Si", 0.0018, 0.4974, 0.0915], ["Si", 0.2479, 0.7544, 0.0911], ["Si", 0.5012, 0.0034, 0.0904], ["Si", 0.7407, 0.261, 0.0917], ["Si", 0.4991, 0.501, 0.0892], ["Si", 0.7542, 0.7488, 0.09], ["Si", 0.1273, 0.3803, 0.0422], ["Si", 0.3802, 0.1237, 0.041], ["Si", 0.1295, 0.879, 0.0427], ["Si", 0.3758, 0.6325, 0.0459], ["Si", 0.6263, 0.3863, 0.0402], ["Si", 0.8752, 0.1409, 0.0513], ["Si", 0.635, 0.8863, 0.0453], ["Si", 0.8699, 0.6093, 0.0466], ["Si", 0.9779, 0.2702, 0.0015], ["Si", 0.2846, 0.973, 0.9949], ["Si", 0.0065, 0.7308, 0.006], ["Si", 0.2295, 0.535, 0.9996], ["Si", 0.5226, 0.2351, 0.9962], ["Si", 0.7435, 0.0456, 0.002], ["Si", 0.4947, 0.7699, 0.0033], ["Si", 0.7655, 0.472, 0.9826], ["O", 0.5737, 0.777, 0.8208], ["O", 0.5962, 0.1092, 0.8566], ["O", 0.2499, 0.421, 0.5517], ["O", 0.8301, 0.414, 0.6547], ["O", 0.3553, 0.8616, 0.66], ["O", 0.3232, 0.6916, 0.7864], ["Hf", 0.1778, 0.5705, 0.6592], ["Hf", 0.4501, 0.9049, 0.5473], ["O", 0.3388, 0.9528, 0.7567], ["O", 0.6013, 0.3639, 0.8574], ["O", 0.5834, 0.7093, 0.9657], ["O", 0.5875, 0.4722, 0.6792], ["O", 0.6199, 0.5665, 0.7754], ["O", 0.1726, 0.3965, 0.6455], ["Hf", 0.6436, 0.9257, 0.8566], ["O", 0.755, 0.7522, 0.8843], ["Hf", 0.6399, 0.2339, 0.9036], ["Hf", 0.7754, 0.8089, 0.5619], ["O", 0.4239, 0.7363, 0.5693], ["O", 0.8809, 0.3744, 0.9825], ["O", 0.8709, 0.8766, 0.4705], ["O", 0.1073, 0.2169, 0.5857], ["O", 0.3835, 0.3548, 0.6986], ["Hf", 0.7071, 0.4073, 0.7985], ["La", 0.3896, 0.4114, 0.8874], ["O", 0.0027, 0.681, 0.8791], ["O", 0.4159, 0.9166, 0.8561], ["Hf", 0.1964, 0.5246, 0.7887], ["Hf", 0.9925, 0.068, 0.5699], ["O", 0.0558, 0.626, 0.7742], ["O", 0.247, 0.1916, 0.5005], ["O", 0.8227, 0.2259, 0.9012], ["O", 0.3432, 0.0259, 0.5757], ["Hf", 0.8544, 0.5965, 0.6556], ["O", 0.0181, 0.1725, 0.9632], ["O", 0.59, 0.3297, 0.7532], ["Hf", 0.467, 0.3427, 0.6369], ["O", 0.7838, 0.6004, 0.9514], ["O", 0.8731, 0.3677, 0.4678], ["Hf", 0.4024, 0.7265, 0.8456], ["La", 0.4378, 0.1076, 0.7974], ["O", 0.2428, 0.5465, 0.8555], ["O", 0.6169, 0.2381, 0.6477], ["O", 0.0192, 0.6477, 0.6809], ["O", 0.1176, 0.6384, 0.9811], ["O", 0.9362, 0.9499, 0.7355], ["O", 0.6027, 0.8966, 0.5839], ["O", 0.626, 0.9232, 0.9204], ["Hf", 0.9447, 0.0794, 0.9128], ["O", 0.0997, 0.9658, 0.6076], ["O", 0.0481, 0.9371, 0.8916], ["O", 0.4825, 0.2667, 0.944], ["O", 0.3786, 0.8626, 0.4781], ["La", 0.5264, 0.7045, 0.6376], ["O", 0.3171, 0.199, 0.6381], ["Hf", 0.9773, 0.7589, 0.7409], ["O", 0.1795, 0.0733, 0.6937], ["La", 0.6683, 0.1439, 0.5705], ["Hf", 0.9402, 0.8205, 0.8467], ["O", 0.2564, 0.1918, 0.7617], ["O", 0.4872, 0.5369, 0.5042], ["O", 0.2588, 0.7623, 0.8913], ["Hf", 0.3621, 0.5657, 0.5514], ["O", 0.7437, 0.6877, 0.6138], ["O", 0.279, 0.5029, 0.9495], ["O", 0.0669, 0.3803, 0.8144], ["Hf", 0.7084, 0.325, 0.6964], ["O", 0.0584, 0.865, 0.7998], ["O", 0.024, 0.1442, 0.7768], ["O", 0.824, 0.4328, 0.7431], ["O", 0.6792, 0.9568, 0.7768], ["O", 0.3878, 0.865, 0.9859], ["O", 0.2519, 0.019, 0.9446], ["O", 0.1379, 0.4094, 0.7358], ["O", 0.02, 0.5247, 0.5023], ["O", 0.9881, 0.5196, 0.6054], ["O", 0.6809, 0.4154, 0.9373], ["O", 0.1533, 0.8272, 0.7213], ["O", 0.8772, 0.2069, 0.5959], ["Hf", 0.3385, 0.7934, 0.7252], ["O", 0.7999, 0.7005, 0.7095], ["Hf", 0.4705, 0.4916, 0.7359], ["O", 0.8205, 0.9983, 0.9578], ["O", 0.2293, 0.6823, 0.509], ["Hf", 0.1452, 0.9947, 0.757], ["Hf", 0.2172, 0.2622, 0.6966], ["O", 0.2114, 0.0343, 0.8258], ["Hf", 0.1689, 0.2159, 0.8227], ["O", 0.3672, 0.4433, 0.7865], ["Hf", 0.9681, 0.3187, 0.7514], ["Hf", 0.2835, 0.2448, 0.562], ["Hf", 0.0687, 0.6207, 0.5538], ["Hf", 0.2388, 0.9429, 0.8851], ["O", 0.3752, 0.3644, 0.4623], ["O", 0.5062, 0.5997, 0.879], ["O", 0.7071, 0.7417, 0.5053], ["O", 0.0449, 0.4446, 0.9078], ["Hf", 0.6858, 0.5656, 0.8935], ["O", 0.331, 0.2365, 0.851], ["O", 0.5251, 0.743, 0.7188], ["O", 0.9255, 0.7945, 0.9677], ["O", 0.644, 0.1466, 0.9792], ["O", 0.0437, 0.1943, 0.8721], ["O", 0.4661, 0.2715, 0.574], ["O", 0.8046, 0.1892, 0.7285], ["Hf", 0.9918, 0.3307, 0.6243], ["Hf", 0.8367, 0.057, 0.7732], ["O", 0.5359, 0.0156, 0.5017], ["O", 0.2108, 0.6382, 0.5996], ["Hf", 0.6714, 0.7491, 0.7626], ["O", 0.7202, 0.2125, 0.5042], ["O", 0.0162, 0.2642, 0.687], ["Hf", 0.9379, 0.3541, 0.8677], ["O", 0.8274, 0.9815, 0.5689], ["O", 0.8314, 0.9852, 0.8503], ["O", 0.8414, 0.2767, 0.8093], ["O", 0.3231, 0.6036, 0.7002], ["O", 0.8396, 0.7585, 0.7931], ["Hf", 0.2549, 0.0052, 0.637], ["O", 0.9497, 0.7492, 0.5596], ["Hf", 0.7439, 0.8032, 0.9494], ["O", 0.8071, 0.4933, 0.8513], ["O", 0.4437, 0.5144, 0.6093], ["O", 0.0212, 0.0397, 0.5054], ["Hf", 0.1365, 0.6012, 0.908]]}, "structure_after_r2scan": {"lattice_angstrom": [[10.88, 0.0, 0.0], [0.0, 10.88, 0.0], [0.0, 0.0, 29.917]], "sites_fractional": [["Si", 0.9766, 0.9825, 0.4571], ["Si", 0.2735, 0.2568, 0.4516], ["Si", 0.9737, 0.4721, 0.4536], ["Si", 0.2691, 0.7541, 0.4607], ["Si", 0.4794, 0.972, 0.4529], ["Si", 0.768, 0.2652, 0.4559], ["Si", 0.4718, 0.4768, 0.4535], ["Si", 0.7671, 0.7738, 0.455], ["Si", 0.1229, 0.3684, 0.4109], ["Si", 0.376, 0.1159, 0.4074], ["Si", 0.1257, 0.8706, 0.4156], ["Si", 0.3717, 0.6232, 0.4093], ["Si", 0.6254, 0.3745, 0.4119], ["Si", 0.8733, 0.123, 0.4102], ["Si", 0.6235, 0.8704, 0.4084], ["Si", 0.8717, 0.6232, 0.4113], ["Si", 0.9988, 0.2466, 0.3639], ["Si", 0.2449, 0.9935, 0.3645], ["Si", 0.001, 0.7485, 0.366], ["Si", 0.245, 0.4978, 0.3642], ["Si", 0.5025, 0.2486, 0.3643], ["Si", 0.7481, 0.0005, 0.3638], ["Si", 0.4978, 0.7463, 0.3633], ["Si", 0.747, 0.5002, 0.3645], ["Si", 0.125, 0.125, 0.3182], ["Si", 0.375, 0.375, 0.3182], ["Si", 0.125, 0.625, 0.3182], ["Si", 0.375, 0.875, 0.3182], ["Si", 0.625, 0.125, 0.3182], ["Si", 0.875, 0.375, 0.3182], ["Si", 0.625, 0.625, 0.3182], ["Si", 0.875, 0.875, 0.3182], ["Si", 0.0, 0.0, 0.2727], ["Si", 0.25, 0.25, 0.2727], ["Si", 0.0, 0.5, 0.2727], ["Si", 0.25, 0.75, 0.2727], ["Si", 0.5, 0.0, 0.2727], ["Si", 0.75, 0.25, 0.2727], ["Si", 0.5, 0.5, 0.2727], ["Si", 0.75, 0.75, 0.2727], ["Si", 0.125, 0.375, 0.2273], ["Si", 0.375, 0.125, 0.2273], ["Si", 0.125, 0.875, 0.2273], ["Si", 0.375, 0.625, 0.2273], ["Si", 0.625, 0.375, 0.2273], ["Si", 0.875, 0.125, 0.2273], ["Si", 0.625, 0.875, 0.2273], ["Si", 0.875, 0.625, 0.2273], ["Si", 0.0, 0.25, 0.1818], ["Si", 0.25, 0.0, 0.1818], ["Si", 0.0, 0.75, 0.1818], ["Si", 0.25, 0.5, 0.1818], ["Si", 0.5, 0.25, 0.1818], ["Si", 0.75, 0.0, 0.1818], ["Si", 0.5, 0.75, 0.1818], ["Si", 0.75, 0.5, 0.1818], ["Si", 0.125, 0.125, 0.1364], ["Si", 0.375, 0.375, 0.1364], ["Si", 0.125, 0.625, 0.1364], ["Si", 0.375, 0.875, 0.1364], ["Si", 0.625, 0.125, 0.1364], ["Si", 0.875, 0.375, 0.1364], ["Si", 0.625, 0.625, 0.1364], ["Si", 0.875, 0.875, 0.1364], ["Si", 0.0019, 1.0, 0.0901], ["Si", 0.2519, 0.2495, 0.0878], ["Si", 0.001, 0.4974, 0.0914], ["Si", 0.2477, 0.7539, 0.091], ["Si", 0.5008, 0.0033, 0.0905], ["Si", 0.7407, 0.2603, 0.0916], ["Si", 0.4993, 0.5001, 0.0892], ["Si", 0.7548, 0.7475, 0.0898], ["Si", 0.1261, 0.3784, 0.0422], ["Si", 0.3775, 0.121, 0.0408], ["Si", 0.1276, 0.8772, 0.0422], ["Si", 0.375, 0.6309, 0.0458], ["Si", 0.6242, 0.384, 0.0395], ["Si", 0.875, 0.1387, 0.0513], ["Si", 0.6343, 0.8849, 0.0454], ["Si", 0.868, 0.6069, 0.0452], ["Si", 0.9759, 0.2689, 0.0013], ["Si", 0.2833, 0.9694, 0.9951], ["Si", 0.0055, 0.7291, 0.0056], ["Si", 0.2278, 0.5335, 0.9998], ["Si", 0.5214, 0.2312, 0.997], ["Si", 0.7431, 0.0426, 0.0022], ["Si", 0.4931, 0.769, 0.0033], ["Si", 0.765, 0.4719, 0.9844], ["O", 0.5709, 0.774, 0.8203], ["O", 0.5937, 0.1062, 0.8569], ["O", 0.2489, 0.4187, 0.5506], ["O", 0.8287, 0.4128, 0.6543], ["O", 0.354, 0.8616, 0.66], ["O", 0.3208, 0.6895, 0.7863], ["Hf", 0.1717, 0.57, 0.6573], ["Hf", 0.4457, 0.9044, 0.5468], ["O", 0.3369, 0.949, 0.7561], ["O", 0.5991, 0.3603, 0.8579], ["O", 0.5809, 0.7081, 0.9653], ["O", 0.5857, 0.4706, 0.6783], ["O", 0.6189, 0.563, 0.7757], ["O", 0.1689, 0.3957, 0.6453], ["Hf", 0.6407, 0.9221, 0.8573], ["O", 0.755, 0.7499, 0.8839], ["Hf", 0.6384, 0.2304, 0.9045], ["Hf", 0.7711, 0.8082, 0.5616], ["O", 0.4211, 0.7351, 0.5681], ["O", 0.8796, 0.3717, 0.9816], ["O", 0.8714, 0.8775, 0.4685], ["O", 0.1046, 0.2149, 0.585], ["O", 0.381, 0.355, 0.6975], ["Hf", 0.7027, 0.4034, 0.7983], ["La", 0.3878, 0.4073, 0.8895], ["O", 0.0046, 0.6761, 0.8756], ["O", 0.4133, 0.9134, 0.8557], ["Hf", 0.1929, 0.52, 0.789], ["Hf", 0.9891, 0.0663, 0.5692], ["O", 0.0574, 0.6251, 0.7718], ["O", 0.2463, 0.1906, 0.4992], ["O", 0.8202, 0.2204, 0.9009], ["O", 0.3374, 0.0245, 0.5749], ["Hf", 0.8498, 0.5952, 0.6545], ["O", 0.0171, 0.1721, 0.9624], ["O", 0.5877, 0.3275, 0.7523], ["Hf", 0.4646, 0.341, 0.6361], ["O", 0.7807, 0.5977, 0.9509], ["O", 0.8733, 0.3681, 0.4677], ["Hf", 0.4005, 0.7222, 0.8454], ["La", 0.4343, 0.101, 0.7985], ["O", 0.2397, 0.5394, 0.8557], ["O", 0.6146, 0.2374, 0.6467], ["O", 0.0139, 0.6495, 0.6788], ["O", 0.116, 0.6354, 0.9808], ["O", 0.9303, 0.9462, 0.7336], ["O", 0.5981, 0.8964, 0.5833], ["O", 0.6251, 0.9198, 0.9206], ["Hf", 0.9435, 0.0762, 0.9132], ["O", 0.096, 0.9644, 0.6074], ["O", 0.0451, 0.9334, 0.8903], ["O", 0.4805, 0.2633, 0.9446], ["O", 0.3777, 0.8628, 0.4769], ["La", 0.5226, 0.7046, 0.6366], ["O", 0.3138, 0.197, 0.6378], ["Hf", 0.973, 0.7564, 0.7396], ["O", 0.1768, 0.0714, 0.6932], ["La", 0.6656, 0.1432, 0.569], ["Hf", 0.9365, 0.8171, 0.8459], ["O", 0.2537, 0.1881, 0.7614], ["O", 0.4859, 0.5369, 0.5032], ["O", 0.2553, 0.7582, 0.8903], ["Hf", 0.3606, 0.5641, 0.5502], ["O", 0.7387, 0.6871, 0.6131], ["O", 0.2759, 0.4997, 0.9495], ["O", 0.063, 0.3757, 0.814], ["Hf", 0.7053, 0.3233, 0.6959], ["O", 0.0522, 0.8642, 0.7982], ["O", 0.021, 0.1398, 0.7759], ["O", 0.8212, 0.4284, 0.7427], ["O", 0.6754, 0.9515, 0.7742], ["O", 0.3865, 0.8624, 0.984], ["O", 0.2475, 0.0154, 0.9446], ["O", 0.1336, 0.4044, 0.7358], ["O", 0.0188, 0.5282, 0.5008], ["O", 0.9862, 0.5185, 0.604], ["O", 0.6798, 0.4124, 0.9374], ["O", 0.1503, 0.8252, 0.7202], ["O", 0.874, 0.2063, 0.5945], ["Hf", 0.3332, 0.7894, 0.7248], ["O", 0.7943, 0.698, 0.7084], ["Hf", 0.4687, 0.4955, 0.7343], ["O", 0.819, 0.9939, 0.9579], ["O", 0.2277, 0.6836, 0.5078], ["Hf", 0.1434, 0.9921, 0.7564], ["Hf", 0.2157, 0.2605, 0.6966], ["O", 0.2094, 0.0304, 0.8256], ["Hf", 0.1658, 0.2116, 0.8226], ["O", 0.3634, 0.4447, 0.7836], ["Hf", 0.9646, 0.314, 0.7506], ["Hf", 0.2802, 0.2424, 0.5608], ["Hf", 0.0662, 0.6225, 0.5526], ["Hf", 0.2359, 0.9382, 0.8853], ["O", 0.3743, 0.3645, 0.4616], ["O", 0.5035, 0.5952, 0.8785], ["O", 0.7076, 0.7436, 0.5043], ["O", 0.0396, 0.4417, 0.9068], ["Hf", 0.6836, 0.5597, 0.8937], ["O", 0.327, 0.2356, 0.8507], ["O", 0.5189, 0.7286, 0.7188], ["O", 0.9267, 0.7894, 0.9657], ["O", 0.6438, 0.1438, 0.9794], ["O", 0.0399, 0.1896, 0.8712], ["O", 0.4631, 0.2682, 0.5735], ["O", 0.801, 0.1849, 0.7271], ["Hf", 0.9887, 0.3289, 0.6235], ["Hf", 0.8331, 0.0528, 0.772], ["O", 0.5338, 0.0147, 0.5018], ["O", 0.2091, 0.6359, 0.5981], ["Hf", 0.6682, 0.7464, 0.7623], ["O", 0.7178, 0.2127, 0.5026], ["O", 0.0139, 0.2609, 0.6858], ["Hf", 0.934, 0.3494, 0.8671], ["O", 0.8246, 0.98, 0.5682], ["O", 0.8269, 0.9818, 0.8488], ["O", 0.8375, 0.272, 0.8083], ["O", 0.317, 0.6023, 0.6978], ["O", 0.8368, 0.7524, 0.792], ["Hf", 0.2517, 0.0038, 0.6365], ["O", 0.9454, 0.749, 0.5588], ["Hf", 0.7431, 0.7984, 0.9494], ["O", 0.8046, 0.4884, 0.851], ["O", 0.4441, 0.5128, 0.6076], ["O", 0.0198, 0.0394, 0.5048], ["Hf", 0.1327, 0.597, 0.9078]]}, "definitions": "The barrier for holes is the channel's valence edge less the insulator's, and that for electrons is the insulator's conduction edge less the channel's. By our own rule, the glass's valence edge passes over one filled level for every 20 anions, which in oxides usually puts it 0.2 to 0.7 eV under the highest, and with nitrogen can put it further. Its conduction edge passes over up to as many empty levels that are spread over fewer than ten atoms.", "run_times": ["r²SCAN and HSE06 on the channel's crystal in our DFT code (8 atoms): 26 s on 16 vCPUs (Intel Xeon).", "melt, quench and vibrations of the glass with PET-MAD, 6 runs (106 atoms): 1,339 to 1,938 s each on 4 vCPUs (AMD EPYC).", "r²SCAN relaxation of the glass in our DFT code, 6 runs (106 atoms): 173 to 441 s each on 16 vCPUs (AMD EPYC, Intel Xeon).", "levels of the glass in our DFT code, once with HSE06 and twice with dielectric-dependent PBE0, 6 runs (106 atoms): 516 to 2,639 s each on 16 vCPUs (AMD EPYC, Intel Xeon).", "melt and quench of the insulator on the channel with PET-MAD, 10 runs (213 atoms): 608 to 1,658 s each on 16 vCPUs (AMD EPYC, Intel Xeon).", "r²SCAN relaxation of the stack in our DFT code, 10 runs (213 atoms): 136 to 218 s each on 16 vCPUs (AMD EPYC)."]}